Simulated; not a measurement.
{"formula": "MgZnO2", "space_group": "R-3m", "property": "refractive index and optical absorption", "method": {"name": "r²SCAN by independent particles, moved to HSE06's gap, without excitons, local fields, phonons or spin–orbit coupling", "program": "dft", "known_error": "In our tests on 54 crystals with direct gaps over 1.2 eV, it missed the refractive index measured below the gap by 3% on average, while Abbe numbers were about a quarter too high, and absorption near the edge was often only half the measured."}, "notes": ["The onsets share the error of HSE06's gap. In our tests on 31 oxides and halides of Zn, Cd, Ga, In, Ge, Sn or Sb, HSE06's gap was nearly always narrower than the measured one, by 0.55 eV on average.", "Coordinates of k are in the reciprocal axes of the conventional cell.", "The remaining notes are on the crystal's structure and ground state.", "The gap of an oxide of Zn, Cd, In or tetravalent Sn in r²SCAN is often half the real one."], "values": {"refractive_index_at_long_wavelengths": 1.92, "electronic_permittivity": 3.67, "refractive_index_at_589_nm": 1.97, "refractive_index_at_589_nm_by_polarisation": {"across c": 1.87, "along c": 2.15}, "birefringence_at_long_wavelengths": 0.256, "birefringence_at_589_nm": 0.28, "abbe_number": 23, "onset_of_direct_absorption_at_1_per_μm_eV": 3.98, "onset_above_band_gap_eV": 0.5, "onset_of_direct_absorption_at_10_per_μm_eV": 4.78, "direct_absorption_at_589_nm_per_μm": 0, "efficiency_of_an_ideal_solar_cell_0.5_μm_thick_by_direct_absorption_percent": 0.0}, "structure": {"cell": {"a": 3.152, "c": 16.797}, "sites": [["Mg", "3a", 0, 0, 0], ["Zn", "3b", 0, 0, 0.5], ["O", "6c", 0, 0, 0.3962]], "relaxed_in": "r²SCAN", "starting_structure": "a calculated one from the Alexandria database"}, "ground_state": {"method": "r²SCAN", "program": "dft", "energy_above_hull_meV_per_atom": 266, "magnetic_order": "none"}, "notes_on_the_results": {"notes": ["Every transition is moved up by 1.02 eV, which makes the least direct gap 3.97 eV, as in HSE06. The band gap in HSE06 is 3.49 eV, and without phonons nothing is absorbed between the two.", "The transition across r²SCAN's least direct gap, at a point near k = (0, 0.01, 0.15), is allowed: its Kane energy 2|p|²/m is 1.41 eV, as a mean over polarisations (2.1 across c and 0.00 along c). That is summed over the 2 transitions within about 0.03 eV of the lowest.", "Some polarisation reaches 1 per μm at 3.97 eV, and at 4.30 eV all of them do, a spread of 0.33 eV. By axis, it is first reached at 3.97 eV across c and 4.30 eV along c.", "Up to 11 eV, the mean ε₂, smoothed by 0.1 eV, has peaks of 8.2 at 6.2 eV, 3.7 at 7.9 eV and 3.2 at 8.5 eV.", "The remaining notes are on the crystal's structure and ground state.", "Another structure of this formula, one from the Materials Project in space group R-3m too but 21% smaller in volume, lies 216 meV per atom below the crystal."]}, "run_times": {"this_property": ["HSE06 single point with band energies (4 atoms, 196 k-points, bands at 2 k-points): 8 s on 16 vCPUs (AMD EPYC).", "r²SCAN single point with independent-particle optics (4 atoms, 432 k-points, 29 bands, k·p interpolation between the k-points): 16 s on 4 vCPUs (AMD EPYC).", "r²SCAN single point with independent-particle optics (4 atoms, 432 k-points, 1 k-point for the optics, 7 empty bands): 4 s on 4 vCPUs (AMD EPYC).", "Together these used 3.5 vCPU-minutes."]}}